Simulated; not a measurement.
{"formula": "Rb2KSbBr6", "space_group": "P2_1/c", "property": "Bader charges", "method": {"name": "r²SCAN+rVV10, with Bader's analysis of the density", "program": "our DFT code", "known_error": "In our tests on over 100 crystals, our DFT code's and VASP's mean charges of an element differed by 0.01 e in the median, and by about 0.3 e at most, in perchlorates, where our DFT code's match a calculation with all the electrons."}, "notes": ["A Bader charge is not an oxidation state: in a salt it's usually smaller, and in an alloy it also counts how the atoms share the space.", "Our own script averages the atoms' charges, and gives any maximum of the density on a bond between two like atoms of a non-metal or metalloid to those atoms.", "The values leave out spin–orbit coupling.", "The remaining notes are on the crystal's structure and ground state.", "The gap of a halide in r²SCAN+rVV10 is typically 25 to 35% too narrow, by our tests.", "With spin–orbit coupling a gap in r²SCAN+rVV10 is usually too narrow, so it needn't be nearer the real one than the gap without."], "values": {"mean_charges_e": {"Rb": 0.86, "K": 0.83, "Sb": 1.46, "Br": -0.67}, "mean_basin_volumes_Å3": {"Rb": 29.5, "K": 21.1, "Sb": 20.2, "Br": 43.5}}, "structure": {"cell": {"a": 7.624, "b": 8.465, "c": 13.573, "beta": 123.5}, "sites": [["Rb", "4e", 0.2141, 0.0922, 0.7523], ["K", "2a", 0, 0, 0], ["Sb", "2d", 0.5, 0, 0.5], ["Br", "4e", 0.1416, 0.1701, 0.4486], ["Br", "4e", 0.2826, 0.7103, 0.4435], ["Br", "4e", 0.3795, 0.0313, 0.2652]], "relaxed_in": "r²SCAN+rVV10", "starting_structure": "a calculated one from the Alexandria database"}, "ground_state": {"method": "r²SCAN+rVV10", "program": "our DFT code", "energy_above_hull_meV_per_atom": 16, "magnetic_order": "none"}, "run_times": {"this_property": ["Our DFT code, r²SCAN+rVV10 single point with Bader charges (20 atoms, 60 k-points): 22 s on 16 vCPUs (Intel Xeon)."]}}